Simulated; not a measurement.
{"formula": "Rb2Al2SnSi", "space_group": "P4mm", "property": "Mössbauer parameters", "of": {"nucleus": "119Sn"}, "method": {"name": "r²SCAN", "program": "dft", "known_error": "In our tests its isomer shifts missed 27 measured ones by 0.12 mm/s on average, and its splittings were typically a quarter off, and too large for tin(II)."}, "notes": ["The parameters are for atoms at rest. Velocities are for the γ ray of 23.87 keV. The splitting has the sign of eQVzz, for the excited level's tabulated quadrupole moment Q of −132 mb (Stone, IAEA, INDC(NDS)-0833, 2021).", "The isomer shift is against CaSnO₃ or SnO₂, from the density at the nucleus by a straight line that is fitted to the measured shifts of 27 sites. How well it ranks similar crystals hasn't been tested.", "Spin–orbit coupling is left out, which can move the gradients at and beside Sn. In our tests it moved some heavy elements' by next to nothing, and Bi's in Bi₂Se₃ by over half."], "structure": {"cell": {"a": 4.456, "c": 8.925}, "sites": [["Rb", "1a", 0, 0, 0], ["Rb", "1b", 0.5, 0.5, 0.3041], ["Al", "2c", 0.5, 0, 0.6703], ["Sn", "1a", 0, 0, 0.48], ["Si", "1b", 0.5, 0.5, 0.8286]], "relaxed_in": "r²SCAN", "starting_structure": "a calculated one from the Open Quantum Materials Database"}, "values": {"sites": {"Sn": {"isomer_shift_mm_per_s": 2.04, "quadrupole_splitting_mm_per_s": 0.38, "Vzz_1e21_V_per_m2": -4.59, "asymmetry": 0, "Vzz_axis": "along c"}}}, "ground_state": {"method": "r²SCAN", "program": "dft", "energy_above_hull_meV_per_atom": 46, "magnetic_order": "none"}, "notes_on_the_results": {"notes": ["At Sn, a coarser mesh of k-points changes the quadrupole splitting by 0.02 mm/s.", "By Löwdin's projections, Sn's valence shell holds 1.43 s and 3.27 p electrons, of which the p orbital along the axis of Vzz holds 1.23 electrons, and the two across it 1.02 each on average. These counts move charge from anions to cations, so they compare only between sites with like neighbours, and to about 0.03 electron. In our tests such counts followed large changes of a gradient, but not always those of about 10%. In a few test crystals an s electron was worth about +3.6 mm/s of shift, and a p electron −0.4."]}, "run_times": {"this_property": ["r²SCAN single point with electric field gradients (6 atoms, 2,250 k-points): 14 s on 16 vCPUs (Intel Xeon).", "r²SCAN single point with electric field gradients (6 atoms, 980 k-points): 24 s on 4 vCPUs (Intel Xeon).", "r²SCAN single point (6 atoms, 486 k-points): 19 s on 4 vCPUs (Intel Xeon).", "Together these used 6.6 vCPU-minutes."]}}